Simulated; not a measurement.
{"formula": "Mg2CdSb2", "space_group": "P3m1", "property": "refractive index and optical absorption", "method": {"name": "r²SCAN+rVV10 by independent particles, moved to HSE06's gap, without excitons, local fields, phonons or spin–orbit coupling", "program": "dft", "known_error": "In our test on PbTe, whose gap spin–orbit coupling nearly closes, this method falsely made it a solar cell of 28% efficiency."}, "notes": ["The remaining notes are on the crystal's structure and ground state.", "With spin–orbit coupling a gap in r²SCAN+rVV10 is usually too narrow, so it needn't be nearer the real one than the gap without."], "caution": "Some of these results are doubtful; see the notes after them.", "structure": {"cell": {"a": 4.539, "c": 7.304}, "sites": [["Mg", "1a", 0, 0, 0], ["Mg", "1b", "1/3", "2/3", 0.3679], ["Cd", "1c", "2/3", "1/3", 0.7516], ["Sb", "1a", 0, 0, 0.5951], ["Sb", "1c", "2/3", "1/3", 0.1526]], "relaxed_in": "r²SCAN+rVV10", "starting_structure": "a calculated one, made by putting other elements into a structure from the Materials Project or the Crystallography Open Database and relaxing it with the learned potential PET-OMat"}, "values": {"refractive_index_at_long_wavelengths": 3.82, "electronic_permittivity": 14.6, "refractive_index_at_589_nm": 4.76, "refractive_index_at_589_nm_by_polarisation": {"across c": 4.62, "along c": 5.03}, "birefringence_at_long_wavelengths": 0.271, "birefringence_at_589_nm": 0.408, "abbe_number": null, "onset_of_direct_absorption_at_1_per_μm_eV": 1.38, "onset_above_band_gap_eV": 1.2, "onset_of_direct_absorption_at_10_per_μm_eV": 1.57, "direct_absorption_at_589_nm_per_μm": 22, "efficiency_of_an_ideal_solar_cell_0.5_μm_thick_by_direct_absorption_percent": 0.3}, "ground_state": {"method": "r²SCAN+rVV10", "program": "dft", "energy_above_hull_meV_per_atom": 10, "magnetic_order": "none"}, "notes_on_the_results": {"notes": ["Spin–orbit coupling takes much of HSE06's gap, so this spectrum, which lacks it, may be far from the real one.", "Every transition is moved up by 0.11 eV, which makes the least direct gap 1.24 eV, as in HSE06. The band gap in HSE06 is 0.18 eV, and without phonons nothing is absorbed between the two.", "The transition across r²SCAN+rVV10's least direct gap, at Γ, is allowed: its Kane energy 2|p|²/m is 3.14 eV, as a mean over polarisations (0.00 across c and 9.4 along c). Another strong transition lies only 0.07 eV higher, and isn't counted.", "The polarisations' onsets lie close together: their spread, from where one reaches 1 per μm to where all do, is 0.05 eV.", "Up to 8 eV, the mean ε₂, smoothed by 0.1 eV, has a peak of 28 at 3.1 eV.", "Light of 589 nm lies above the direct gap, so the index there is the real part of a complex one, which we haven't tested and which can change fast with the wavelength. The mean index rises by 0.1949 from 656 to 486 nm, for an Abbe number of 19.3, which doesn't count, since the crystal absorbs at or near those wavelengths.", "Sunlight (AM1.5G) offers 69.0 mA/cm² above the band gap of 0.18 eV, of which a film 500 nm thick on a mirror, with no reflection at its front, absorbs 34.5 by direct transitions. With only the radiative loss of a perfect absorber with that gap, a film's efficiency would be 0.3%. With so indirect a gap a real film also absorbs with a phonon's help, as silicon does, and could be far more efficient.", "Spin–orbit coupling, which is left out, leaves little or no band gap, and may move the onsets too. A solar cell's efficiency could be far from this one.", "The onsets share the error of HSE06's gap. In our tests on 27 semiconductors to which it gave under 1 eV, HSE06 missed the measured gap by 0.2 eV on average.", "The remaining notes are on the crystal's structure and ground state.", "In r²SCAN+rVV10, a gap as narrow as this crystal's is often half the real one, or less."]}, "run_times": {"this_property": ["HSE06 single point with band energies (5 atoms, 144 k-points, bands at 3 k-points): 30 s on 16 vCPUs (Intel Xeon).", "r²SCAN+rVV10 single point with independent-particle optics (5 atoms, 288 k-points, 60 bands, k·p interpolation between the k-points): 22 s on 4 vCPUs (AMD EPYC).", "r²SCAN+rVV10 single point with independent-particle optics (5 atoms, 288 k-points, 1 k-point for the optics, 9 empty bands): 13 s on 4 vCPUs (AMD EPYC).", "Together these used 10 vCPU-minutes."]}}